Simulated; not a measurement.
{"material": "amorphous SiO₂/largely crystalline HfO₂ with an oxide layer of 75% Sn and 25% Lu", "family": "dipole layers between amorphous silica and largely crystalline hafnia", "design": {"dopant": "Lu", "codopant": "Sn", "share": 75}, "added_cations_1e14_per_cm2": {"Lu": 1.81, "Sn": 5.44}, "method": "Learned potentials made this structure. NEP89 quenched the two films, and PET-MAD relaxed them, and then, with every mass set to 25 u, melted the middle of the stack at 5000 K, held it at 3200 K for 4.5 ps, cooled it to 1400 K in 9 ps and then to 100 K, and relaxed it. r²SCAN at 500 eV (PAW, Γ point, dipole correction) then relaxed it for up to 12 steps, towards 0.12 eV/Å. Atoms tagged 0 stayed where the potentials put them, and those tagged 2 moved as one body. The undoped stacks' and crystalline oxides' values were calculated beforehand in the DFT code, with the same PAW files. A threshold shift is the vacuum step of a blank, which is the same stack with a layer of HfO₂, less this stack's.", "check_against_measurements": "This method missed its check: for six elements, differences between mean shifts were 0.32 V off, where 0.25 was allowed and predicting no change gives 0.44. That supports a large change's direction, and not its size. The other quantities are unchecked. No measured shift was compared for Lu. No measured shift was compared for Sn.", "limits": "There is no silicon channel, gate metal or fixed charge, and the layer was put at the interface by hand. The potentials have no explicit long-range electrostatics. PET-MAD's energies favour large dipoles more than r²SCAN's do, so it probably exaggerates differences between layers. The slab's free faces can set its gap. The melt's height is fixed by an assumed volume for each oxide, which the added thickness mostly repeats.", "note": "This is one small glass. Its step scatters from glass to glass by 0.6 to 1.2 V, depending on the layer, so only the mean of many is a prediction. A state's shares are as the DFT code divides it among the atoms, and another division would give other shares.", "zero_of_the_shifts": "The blank only adds HfO₂ to HfO₂, which should shift nothing, yet its vacuum step lies 0.26 ± 0.05 V from that of the stack with no layer, for an unknown cause. So the zero of these shifts is unsure by about that much, and those from the blank were mostly more negative than the measured ones. This layer's mean shift is negative from the blank and positive from the stack with no layer, so the calculation doesn't show which way it moves a threshold.", "threshold_shift_of_all_cells_V": {"mean": -0.09, "standard_error": 0.071, "cells": 122, "mean_from_the_stack_with_no_layer": 0.162}, "r2SCAN": {"vacuum_step_hafnia_less_silica_eV": -1.284, "slab_gap_eV": 2.935, "highest_filled_state_shares": {"O": 0.96, "Si": 0.0, "Hf": 0.03, "Sn": 0.01, "Lu": 0.0}, "lowest_empty_state_shares": {"O": 0.61, "Si": 0.01, "Hf": 0.05, "Sn": 0.31, "Lu": 0.02}, "threshold_shift_V": 0.114, "largest_force_left_eV_per_angstrom": 0.114, "dopants": {"Lu": {"effective_coordination_number": 5.61, "oxygen_bond_angstrom": 2.21, "share_of_its_oxygens_on_Si": 0.0, "share_of_its_oxygens_on_Hf": 0.82}, "Sn": {"effective_coordination_number": 4.74, "oxygen_bond_angstrom": 2.026, "share_of_its_oxygens_on_Si": 0.22, "share_of_its_oxygens_on_Hf": 0.61}}, "Si_O_Si_bridges": 46, "oxygens_on_one_Si": 4, "O_O_bonds": 0}, "structure_from_the_learned_potentials": {"cell_angstrom": [10.5, 10.5, 29.0], "elements": "O O O O O Si Si O O O O O O O Si O O Si O O O Si Si Si Si O O Si O O O Si O Si O O O O O O O Si O O O Si O Si O O Si Si O O Si O Si O O Si Si O O O Si O Si O O Si O Si Hf Hf Hf Hf Hf O O O O Hf O O Hf O Hf Hf Hf O O O O Hf O Hf O O O O O O O O O O O O O O O Hf Hf O Hf O Hf O O O Hf O Hf O O O O Hf O Hf O Hf Hf Hf O O O O O O O O O Hf O O O O O O O Sn O O Sn O Lu O Sn O Sn O Lu O O Sn Sn", "tags": "11101111001111100001111010001011000001101101100001000001001011000110000121212121212221212211122211122221221121121221221211112211111121221221221111111111111111111111111", "positions_angstrom": [[2.852, 8.882, 12.787], [2.38, 7.714, 10.386], [2.191, 4.547, 9.92], [6.349, 4.383, 5.651], [7.06, 8.985, 9.195], [3.203, 7.649, 11.786], [1.826, 3.626, 11.198], [4.779, 7.695, 11.352], [3.03, 7.819, 6.003], [0.044, 4.913, 8.381], [10.451, 0.396, 9.661], [8.147, 4.306, 11.683], [3.934, 4.968, 18.01], [5.827, 5.328, 11.385], [1.126, 0.565, 10.757], [4.617, 9.996, 6.171], [5.6, 1.878, 5.657], [1.66, 4.864, 8.438], [2.139, 3.711, 7.405], [0.366, 4.094, 11.806], [7.4, 7.574, 11.348], [6.628, 3.94, 11.236], [2.462, 8.916, 9.309], [7.954, 4.515, 5.915], [6.036, 6.818, 10.842], [3.749, 8.804, 8.352], [10.024, 2.492, 7.337], [2.183, 3.877, 5.784], [6.575, 3.213, 9.762], [4.959, 3.397, 7.73], [8.876, 0.29, 13.969], [9.449, 3.41, 11.347], [3.728, 3.622, 5.354], [8.817, 10.15, 6.051], [9.662, 0.844, 5.319], [1.021, 2.878, 5.189], [1.15, 9.013, 8.35], [5.859, 2.954, 12.26], [6.215, 6.58, 9.233], [2.187, 6.271, 7.842], [1.217, 5.031, 17.909], [4.362, 2.376, 11.972], [5.723, 0.973, 8.13], [9.491, 8.472, 9.838], [2.429, 10.246, 10.262], [6.803, 7.678, 8.202], [1.872, 5.429, 5.376], [10.202, 9.527, 8.834], [5.679, 7.827, 7.033], [4.115, 1.301, 13.167], [5.149, 3.364, 6.102], [10.038, 2.383, 5.709], [9.385, 9.998, 7.552], [8.171, 4.303, 7.53], [5.798, 0.552, 6.548], [4.405, 2.038, 10.304], [9.48, 3.697, 8.278], [8.848, 3.365, 5.169], [9.17, 2.024, 12.11], [4.233, 8.568, 6.838], [8.04, 8.809, 10.511], [9.364, 3.121, 9.762], [7.244, 10.468, 6.168], [8.555, 5.945, 5.398], [9.135, 7.288, 6.118], [3.148, 3.51, 12.143], [5.386, 2.375, 8.984], [8.223, 7.359, 7.477], [0.26, 7.228, 6.295], [1.817, 6.752, 6.331], [8.934, 8.699, 5.316], [9.3, 0.446, 12.412], [1.018, 1.314, 23.395], [5.217, 4.676, 19.685], [3.612, 3.064, 22.31], [0.058, 8.356, 19.619], [8.861, 6.564, 22.287], [3.914, 3.055, 20.065], [2.496, 4.813, 22.014], [6.248, 6.167, 16.637], [7.741, 4.815, 22.002], [9.153, 8.64, 15.858], [4.983, 3.068, 23.784], [7.425, 10.058, 23.82], [6.277, 1.313, 23.406], [1.389, 5.193, 15.05], [3.613, 6.566, 22.307], [7.898, 2.936, 18.715], [8.859, 10.064, 22.286], [2.17, 3.062, 23.831], [0.386, 0.072, 12.15], [1.601, 8.284, 18.092], [9.228, 1.405, 18.386], [6.278, 4.814, 23.404], [10.228, 3.064, 23.762], [1.022, 4.812, 23.397], [1.158, 3.165, 19.761], [7.361, 8.198, 15.141], [3.791, 2.935, 16.148], [5.023, 1.32, 21.825], [5.023, 8.314, 21.823], [7.426, 6.564, 23.818], [2.168, 6.564, 23.824], [3.889, 9.962, 20.128], [7.742, 8.314, 21.999], [10.27, 1.318, 21.805], [6.398, 6.398, 19.576], [9.199, 3.138, 20.25], [10.27, 8.318, 21.807], [4.846, 5.008, 14.503], [4.165, 8.238, 18.024], [6.279, 8.312, 23.402], [5.675, 8.177, 16.132], [7.426, 3.065, 23.82], [1.022, 8.315, 23.394], [6.731, 1.322, 18.23], [3.611, 10.067, 22.306], [4.982, 10.067, 23.778], [0.417, 8.622, 14.943], [2.167, 10.065, 23.828], [2.662, 10.088, 18.438], [9.129, 6.708, 19.843], [5.3, 1.257, 19.717], [6.424, 9.978, 19.925], [10.229, 6.565, 23.761], [4.982, 6.566, 23.783], [8.27, 10.44, 16.439], [5.352, 8.258, 19.671], [3.899, 6.555, 20.139], [2.617, 6.569, 18.522], [9.152, 6.669, 16.531], [0.01, 4.847, 19.676], [8.859, 3.065, 22.287], [0.198, 1.357, 19.715], [2.494, 1.316, 22.012], [10.27, 4.812, 21.809], [8.982, 4.675, 18.212], [2.497, 8.318, 22.014], [5.02, 4.819, 21.824], [1.234, 10.042, 19.941], [10.226, 10.07, 23.76], [7.741, 1.314, 22.009], [9.17, 10.006, 20.178], [7.972, 10.186, 18.514], [6.475, 3.036, 20.175], [2.707, 0.126, 15.708], [1.199, 6.562, 19.97], [4.033, 1.129, 18.185], [9.48, 8.82, 17.928], [6.831, 8.4, 17.934], [1.473, 1.196, 18.094], [5.372, 4.292, 16.254], [6.223, 2.355, 15.345], [2.789, 6.258, 12.486], [2.302, 9.029, 14.66], [6.333, 4.026, 17.96], [2.724, 2.963, 18.176], [3.579, 7.532, 15.273], [8.064, 1.545, 15.321], [1.531, 2.101, 10.774], [7.809, 6.453, 18.082], [5.328, 10.043, 15.619], [10.249, 4.853, 16.248], [9.06, 3.12, 15.852], [8.263, 10.083, 11.489], [4.406, 1.239, 15.196], [3.066, 5.733, 14.334]]}, "structure_after_r2SCAN": {"cell_angstrom": [10.5, 10.5, 29.0], "elements": "O O O O O Si Si O O O O O O O Si O O Si O O O Si Si Si Si O O Si O O O Si O Si O O O O O O O Si O O O Si O Si O O Si Si O O Si O Si O O Si Si O O O Si O Si O O Si O Si Hf Hf Hf Hf Hf O O O O Hf O O Hf O Hf Hf Hf O O O O Hf O Hf O O O O O O O O O O O O O O O Hf Hf O Hf O Hf O O O Hf O Hf O O O O Hf O Hf O Hf Hf Hf O O O O O O O O O Hf O O O O O O O Sn O O Sn O Lu O Sn O Sn O Lu O O Sn Sn", "tags": "11101111001111100001111010001011000001101101100001000001001011000110000121212121212221212211122211122221221121121221221211112211111121221221221111111111111111111111111", "positions_angstrom": [[2.964, 8.648, 12.771], [2.369, 7.646, 10.325], [2.23, 4.495, 9.897], [6.349, 4.383, 5.651], [7.027, 8.978, 9.18], [3.228, 7.474, 11.69], [1.825, 3.584, 11.163], [4.793, 7.567, 11.257], [3.03, 7.819, 6.003], [0.044, 4.913, 8.381], [10.486, 0.402, 9.633], [8.134, 4.185, 11.727], [4.192, 4.394, 17.546], [5.866, 5.249, 11.37], [1.165, 0.516, 10.732], [4.617, 9.996, 6.171], [5.6, 1.878, 5.657], [1.66, 4.864, 8.438], [2.139, 3.711, 7.405], [0.366, 4.072, 11.727], [7.418, 7.544, 11.312], [6.622, 3.836, 11.244], [2.461, 8.884, 9.298], [7.954, 4.515, 5.915], [6.086, 6.731, 10.804], [3.749, 8.804, 8.352], [10.024, 2.492, 7.337], [2.183, 3.877, 5.784], [6.578, 3.149, 9.756], [4.959, 3.397, 7.73], [8.921, 0.053, 13.802], [9.455, 3.349, 11.325], [3.728, 3.622, 5.354], [8.817, 10.15, 6.051], [9.662, 0.844, 5.319], [1.021, 2.878, 5.189], [1.15, 9.013, 8.35], [5.828, 2.817, 12.216], [6.281, 6.518, 9.199], [2.187, 6.271, 7.842], [1.449, 4.403, 17.416], [4.35, 2.213, 11.912], [5.723, 0.973, 8.13], [9.486, 8.453, 9.808], [2.468, 10.2, 10.257], [6.803, 7.678, 8.202], [1.872, 5.429, 5.376], [10.202, 9.527, 8.834], [5.679, 7.827, 7.033], [4.061, 1.052, 12.984], [5.149, 3.364, 6.102], [10.038, 2.383, 5.709], [9.385, 9.998, 7.552], [8.171, 4.303, 7.53], [5.798, 0.552, 6.548], [4.354, 2.024, 10.242], [9.48, 3.697, 8.278], [8.848, 3.365, 5.169], [9.281, 1.96, 12.098], [4.233, 8.568, 6.838], [8.029, 8.788, 10.467], [9.341, 3.093, 9.744], [7.244, 10.468, 6.168], [8.555, 5.945, 5.398], [9.135, 7.288, 6.118], [3.142, 3.426, 12.174], [5.374, 2.363, 8.963], [8.223, 7.359, 7.477], [0.26, 7.228, 6.295], [1.817, 6.752, 6.331], [8.934, 8.699, 5.316], [9.343, 0.365, 12.302], [1.323, 0.701, 22.907], [5.527, 4.052, 19.219], [3.917, 2.451, 21.822], [0.343, 7.743, 19.153], [9.166, 5.951, 21.799], [4.208, 2.443, 19.578], [2.801, 4.199, 21.527], [6.443, 5.59, 16.291], [8.046, 4.202, 21.515], [9.229, 7.914, 15.41], [5.288, 2.455, 23.296], [7.73, 9.445, 23.332], [6.582, 0.699, 22.919], [1.437, 4.424, 14.533], [3.918, 5.952, 21.82], [8.229, 2.328, 18.137], [9.164, 9.45, 21.798], [2.474, 2.448, 23.344], [0.419, -0.041, 12.077], [1.829, 7.714, 17.539], [9.496, 0.703, 17.96], [6.583, 4.2, 22.916], [10.532, 2.45, 23.274], [1.327, 4.198, 22.909], [1.441, 2.594, 19.358], [7.444, 7.562, 14.651], [3.809, 2.454, 15.687], [5.327, 0.707, 21.337], [5.328, 7.701, 21.336], [7.731, 5.951, 23.33], [2.473, 5.951, 23.336], [4.172, 9.399, 19.603], [8.047, 7.7, 21.512], [10.575, 0.704, 21.318], [6.667, 5.795, 19.161], [9.487, 2.505, 19.736], [10.575, 7.705, 21.319], [5.006, 4.612, 14.183], [4.393, 7.65, 17.556], [6.584, 7.698, 22.914], [5.807, 7.53, 15.705], [7.731, 2.452, 23.332], [1.326, 7.702, 22.907], [7.023, 0.684, 17.641], [3.916, 9.454, 21.819], [5.287, 9.454, 23.291], [0.457, 7.984, 14.496], [2.472, 9.451, 23.34], [2.907, 9.532, 17.898], [9.407, 6.097, 19.483], [5.582, 0.684, 19.187], [6.688, 9.412, 19.473], [10.534, 5.952, 23.274], [5.287, 5.952, 23.296], [8.444, 9.672, 16.079], [5.582, 7.677, 19.206], [4.158, 5.987, 19.639], [2.898, 6.016, 17.988], [9.277, 5.955, 16.011], [0.294, 4.26, 19.234], [9.164, 2.452, 21.799], [0.475, 0.768, 19.263], [2.799, 0.703, 21.524], [10.575, 4.199, 21.321], [9.221, 4.16, 17.85], [2.802, 7.704, 21.526], [5.325, 4.205, 21.336], [1.503, 9.436, 19.423], [10.531, 9.456, 23.273], [8.046, 0.7, 21.521], [9.476, 9.354, 19.725], [8.238, 9.52, 18.126], [6.78, 2.398, 19.652], [2.856, -0.624, 15.636], [1.491, 5.978, 19.443], [4.332, 0.571, 17.597], [9.61, 8.006, 17.517], [7.008, 7.792, 17.504], [1.736, 0.675, 17.659], [5.49, 3.746, 15.866], [6.214, 1.802, 14.993], [2.768, 6.063, 12.31], [2.35, 8.305, 14.581], [6.53, 3.357, 17.492], [2.931, 2.445, 17.764], [3.567, 6.772, 15.098], [7.929, 0.877, 15.286], [1.573, 2.052, 10.777], [8.061, 5.903, 17.686], [5.466, 9.454, 15.182], [10.382, 4.149, 15.855], [8.905, 2.452, 15.957], [8.249, 10.119, 11.345], [4.44, 0.649, 14.987], [3.141, 5.012, 13.91]]}, "run_times": ["melt and quench of 2 cells with the learned potential PET-MAD, 64 runs (167 atoms): 2,305 to 6,877 s each on 4 vCPUs (AMD EPYC, Intel Xeon).", "r²SCAN relaxation, 128 runs (167 atoms): 154 to 1,148 s each on 16 vCPUs (AMD EPYC, Intel Xeon).", "HSE06 single point, 4 runs (167 atoms): 559 to 958 s each on 16 vCPUs (AMD EPYC, Intel Xeon)."]}